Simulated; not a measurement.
{"formula": "Dy2Co(SO4)2(TeO3)2", "space_group": "P-1", "property": "relaxed structure and formation energy", "method": {"name": "r²SCAN+U (U = 2.3 eV on Co)", "program": "our DFT code", "known_error": "On oxides and halides with a U in our tests, it missed measured formation enthalpies by 0.03 eV per atom and volumes by 1% on average. Its competing phases and elements may have used any of our builds. Put on one zero, their energies agreed within 0.13 meV per atom in nine of ten, but about one magnetic run in fifty ended in another state."}, "notes": ["A learned potential took the relaxation's first steps, and DFT finished it. No distortion of lower symmetry was looked for, except any that an order of spins or orbitals brings, so the crystal may be unstable against one.", "The values with spin–orbit coupling rest on a further run, with no atom moved and the spins started along c. All the others leave it out.", "The hull is built from a list of measured and predicted phases of these elements, in the same method. Most of those were relaxed by a learned potential and then loosely by DFT, which in a few left the potential's cell as it was.", "The energies of the metals with a U, and of O₂, F₂ and Cl₂, each have a shift that is fitted to measured formation enthalpies.", "A label such as O1 counts that element's sites, in the structure's order.", "Our list of phases has no other structure of this formula, so none was compared.", "Dy is calculated as trivalent, with its 4f electrons held in the core, so their moment and levels are left out. Its PAW file is pslibrary's, regenerated with an added f projector that was set by agreement with VASP.", "Holding 4f in the core leaves false steps in formation energy from one lanthanide to the next. In our tests against measurement, and relative to La₂O₃, the sesquioxides in plain r²SCAN are bound too weakly by 0.4 eV for each Pr, 0.25 for Nd and 0.1 for Sm, and too strongly by up to 0.1 for Tb to Er and 0.2 for Tm. Gd's and Lu's, with 4f in the valence, are 0.15 and 0.2 too weak on that scale. The steps are smaller in alloys. The energy above the hull mostly cancels these steps. A frozen 4f shell overstates the lanthanides' contraction. In our r²SCAN tests against measured cells, insulators' volumes were typically 2% too large with Pr or Nd and 1 to 2% too small with Dy to Tm, against 0.5% too large with Y, La or Lu.", "In our tests on oxides, the gap in r²SCAN with a U missed measured ones by 0.5 eV on average, and was about as often too wide as too narrow.", "Its values with spin–orbit coupling are our DFT code's without it, plus the changes that VASP finds in r²SCAN+U, since our DFT code can't add it with our PAW files that hold 4f electrons in the core.", "r²SCAN+U can choose the wrong magnetic order, or give one to a crystal that really has none."], "caution": "Some of these results are doubtful; see the notes after them.", "values": {"formation_energy_eV_per_atom": -2.153, "energy_above_hull_meV_per_atom": 0, "band_gap_eV": 3.67, "gap_is_direct": false, "least_direct_gap_eV": 3.72, "density_g_per_cm3": 5.4, "volume_Å3_per_atom": 13.58, "magnetic_order_without_4f_moments": "ferromagnetic", "kind_of_order_is_decided_in_this_method": false, "net_moment_without_4f_moments_μB_per_formula_unit": 3.0, "formation_energy_with_spin_orbit_eV_per_atom": -2.145, "band_gap_with_spin_orbit_eV": 3.66, "dimensions_of_bonding": 3, "is_polar": false, "nearest_neighbours_Å": {"S–O": 1.47, "Te–O": 1.88, "Co–O": 2.06, "Dy–O": 2.25}, "neighbours": {"Dy": "8 O at 2.25 to 2.53 Å", "Co": "6 O (2 at 2.06, 2 at 2.09 and 2 at 2.11 Å) [CoO₆ octahedron, angles 84 to 96°]", "Te": "3 O (2 at 1.88 and 1 at 1.90 Å) [TeO₃ trigonal pyramid]", "S": "4 O (3 at 1.47 and 1 at 1.50 Å)", "O1 and O7": "1 S at 1.47 Å and 1 Dy at 2.32 to 2.43 Å", "O2": "1 S at 1.47 Å and 1 Co at 2.09 Å (S–O–Co 135°)", "O3": "1 S at 1.50 Å and 2 Dy at 2.41 and 2.53 Å", "O4": "1 Te at 1.88 Å and 2 Dy at 2.31 and 2.33 Å", "O5 and O6": "1 Te at 1.88 to 1.90 Å, 1 Co at 2.06 to 2.11 Å and 1 Dy at 2.25 to 2.46 Å"}, "shortest_distances_of_other_pairs_Å": {"Dy–Co": 3.43, "Dy–Dy": 3.81}, "lowest_mixture_of_other_formulas": [{"formula": "Co2Te3O8", "space_group": "C2/c", "share_of_atoms": 0.309, "formation_energy_eV_per_atom": -1.256, "structure_is_from": "the Materials Project"}, {"formula": "Dy2(SO4)3", "space_group": "Pbcn", "share_of_atoms": 0.304, "formation_energy_eV_per_atom": -2.435, "structure_is_from": "the Materials Project"}, {"formula": "Dy4(Te4O10)(SO4)4", "space_group": "P-1", "share_of_atoms": 0.226, "formation_energy_eV_per_atom": -2.213, "structure_is_by_analogy": true}, {"formula": "Dy2O2(SO4)", "space_group": "C2/c", "share_of_atoms": 0.161, "formation_energy_eV_per_atom": -3.08, "structure_is_by_analogy": true}], "energy_above_that_mixture_meV_per_atom": -29}, "structure": {"cell": {"a": 5.258, "b": 7.797, "c": 8.08, "alpha": 64.59, "beta": 72.83, "gamma": 85.89}, "sites": [["Dy", "2i", 0.0795, 0.2512, 0.5183], ["Co", "1a", 0, 0, 0], ["Te", "2i", 0.4845, 0.7262, 0.1619], ["S", "2i", 0.2338, 0.7546, 0.7485], ["O", "2i", 0.0941, 0.5936, 0.7549], ["O", "2i", 0.1305, 0.7746, 0.929], ["O", "2i", 0.1787, 0.9251, 0.5858], ["O", "2i", 0.2494, 0.5603, 0.3967], ["O", "2i", 0.2521, 0.9221, 0.1699], ["O", "2i", 0.2759, 0.1945, 0.7484], ["O", "2i", 0.4777, 0.2703, 0.2874]], "relaxed_in": "r²SCAN+U (U = 2.3 eV on Co)", "before_relaxation": {"source": "a calculated one from the Materials Project", "space_group": "P-1", "cell": {"a": 5.301, "b": 7.919, "c": 8.2, "alpha": 64.24, "beta": 73.07, "gamma": 85.71}, "sites": [["Dy", "2i", 0.0851, 0.2523, 0.5161], ["Co", "1a", 0, 0, 0], ["Te", "2i", 0.4822, 0.7278, 0.163], ["S", "2i", 0.2327, 0.7553, 0.7489], ["O", "2i", 0.0949, 0.5955, 0.7541], ["O", "2i", 0.1308, 0.7747, 0.9273], ["O", "2i", 0.1766, 0.9253, 0.5866], ["O", "2i", 0.2447, 0.5619, 0.3965], ["O", "2i", 0.2467, 0.9226, 0.1686], ["O", "2i", 0.2766, 0.1918, 0.7485], ["O", "2i", 0.479, 0.2707, 0.2862]]}}, "notes_on_the_results": {"notes": ["Another state ties with parallel spins, which are shown by convention.", "Through its 8 O, Dy shares edges with 2 Dy, 1 Co, 1 Te and 1 S, and corners with 2 Te and 2 S. Through its 6 O, Co shares edges with 2 Dy, and corners with 4 Te and 2 S. Through its 3 O, Te shares an edge with 1 Dy, and corners with 2 Dy and 2 Co. Through its 4 O, S shares an edge with 1 Dy, and corners with 2 Dy and 1 Co.", "The formation energy is relative to hcp Dy (taken without spin, though weak 5d moments would lower that metal by about 20 meV per atom in r²SCAN with 4f frozen), Co's fitted energy, trigonal Te, orthorhombic S₈ and O₂'s fitted energy.", "The relaxed crystal is itself among the listed phases, one from the Materials Project, and the Materials Project or the COD lists a sample in its space group.", "The magnetic order is undecided, since the lowest states are too close to rank with confidence.", "Occupations of the d shells' natural orbitals, out of 1 for each spin, with U = 2.3 eV on Co: Co, majority 1.00 × 3, 0.99 × 2 and minority 0.99 × 2, 0.13, 0.10, 0.04.", "The electrons with a U may settle in several states, and this is the lowest that a search found in this cell.", "The band gap is indirect, from the zone-boundary point k = (0.5, 0, 0.5) to Γ. Both edges of the gap belong to the minority spin. The least direct gap within one spin lies at the zone-boundary point k = (0.5, 0, 0.5). Here k is in the reciprocal axes of the conventional cell.", "In VASP's r²SCAN+U, the gap with spin–orbit coupling is 3.47 eV, against 3.48 eV without it. VASP's runs for spin–orbit coupling didn't start from its filling of the orbitals, and with a U they may have ended in others."]}, "run_times": {"relaxation_and_ground_state": ["The learned potential PET-OMat, first guess at the structure, which DFT may not use (21 atoms): 10 s on 4 vCPUs (AMD EPYC).", "Our DFT code, r²SCAN+U single point, 18 runs (spin-polarised): from 11 s (21 atoms, 45 k-points, light settings) to 93 s (42 atoms, 80 k-points) on 16 vCPUs, summing to 7.9 min.", "Our DFT code, r²SCAN+U single point, 3 runs (21 atoms, light settings): from 16 s (45 k-points) to 26 s (24 k-points, spin-polarised) on 4 vCPUs (AMD EPYC), summing to 64 s.", "Our DFT code, r²SCAN+U search for the lowest filling of the orbitals, 2 runs (21 atoms, 12 k-points, spin-polarised, light settings): 29 s to 3.2 min each on 4 vCPUs (AMD EPYC).", "Our DFT code, r²SCAN+U relaxation (21 atoms, 45 k-points, spin-polarised, 6 steps): 24 s on 16 vCPUs (AMD EPYC).", "Our DFT code, r²SCAN+U single point with band energies, 2 runs (21 atoms, 160 k-points, spin-polarised): 42 s (bands at 31 k-points) and 56 s (bands at 150 k-points) on 16 vCPUs (AMD EPYC)."]}}